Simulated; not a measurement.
{"formula": "FeNpTiO6", "space_group": "P4_2nm", "property": "effective masses", "method": {"name": "r²SCAN+U without spin–orbit coupling or phonons, as the bare bands' conductivity masses, averaged over each edge's carriers at 300 K", "program": "The DFT code and BoltzTraP2 26.3.1"}, "notes": ["A carrier's mass is the harmonic mean over directions.", "The distance to the next band is the least at one k-point, among the states within 0.1 eV of the edge.", "The moments are held in their order, which a real crystal may have lost at 300 K. Another order, even of nearly the same energy, can halve or double a heavy mass.", "These masses can depend strongly on the U, and with the same U two codes differed by a quarter in one of our tests. Real carriers in such a crystal may hop as small polarons, which are left out.", "In reality an actinide's 5f bands are much changed by spin–orbit coupling and by correlation, which are left out, so the figures for any edge that is made of them are only a rough guide.", "Coordinates of k are in the reciprocal axes of the conventional cell.", "The remaining notes are on the crystal's structure and ground state.", "A partly filled 5f shell has several states in r²SCAN, and a calculation can end in one that is up to 0.1 eV per atom above the lowest, with another gap and another ranking of the magnetic orders.", "The ground state's moments on neptunium are the spins alone, without the orbital moments that spin–orbit coupling brings. The real moments on neptunium, and their order, may be quite different, or they may vanish.", "r²SCAN puts the filled 5f levels of neptunium too high and the empty ones too low, so the real gap may be much wider than r²SCAN's, as it was by 1.5 to 2 eV in our tests of three dioxides.", "r²SCAN+U can choose the wrong magnetic order, or give one to a crystal that really has none."], "caution": "Some of these results are doubtful; see the notes after them.", "values": {"electron_mass_mₑ": 5.4, "electron_masses_by_direction_mₑ": {"in the ab plane": 5.0, "along c": 6.2}, "electron_density_of_states_mass_mₑ": 6.7, "effective_density_of_conduction_states_at_300_K_per_cm3": 4.4e+20, "conduction_bottom_at": "near k = (0.24, 0.24, 0)", "distance_to_the_next_conduction_band_of_its_spin_eV": 0.03, "hole_mass_mₑ": 6.3, "hole_masses_by_direction_mₑ": {"in the ab plane": 9.2, "along c": 3.9}, "hole_density_of_states_mass_mₑ": 12, "effective_density_of_valence_states_at_300_K_per_cm3": 1e+21, "valence_top_at": "X", "distance_to_the_next_valence_band_of_its_spin_eV": 0.86}, "structure": {"cell": {"a": 4.749, "c": 9.439}, "sites": [["Fe", "2a", 0, 0, 0], ["Np", "2a", 0, 0, 0.3257], ["Ti", "2a", 0, 0, 0.6603], ["O", "4c", 0.1899, 0.1899, 0.5041], ["O", "4c", 0.1954, 0.1954, 0.8209], ["O", "4c", 0.209, 0.209, 0.164]], "relaxed_in": "r²SCAN+U (U = 2.5 eV on Fe and 1.4 eV on Ti)", "starting_structure": "a calculated one from the Alexandria database"}, "ground_state": {"method": "r²SCAN+U", "program": "dft", "energy_above_hull_meV_per_atom": 75, "magnetic_order": "antiferromagnetic"}, "notes_on_the_results": {"notes": ["The valence band comes within 0.02 eV of its top at a point near k = (0.24, 0.24, 0) too.", "HSE06 puts the conduction bottom at Z, so the electrons' masses may differ from these.", "HSE06 puts the valence top at M, so the holes' masses may differ from these.", "The gap of these bands, 0.83 eV, is well under HSE06's, 1.76, so their edges may be other states than the real ones, or have other shapes."], "on_the_method": {"known_error": "We have no test on magnets or on bands as narrow as its electrons' and holes', whose masses depend strongly on the functional and the U, and whose real carriers often hop as small polarons."}}, "run_times": {"this_property": ["r²SCAN+U single point with band energies, 6 runs (18 atoms, 200 k-points, spin-polarised): from 60 s (bands at 1 k-point) to 4.0 min (bands at 320 k-points) on 16 vCPUs (Intel Xeon), summing to 14 min.", "BoltzTraP2, band interpolation and Boltzmann transport (18 atoms, 16 bands, 308 irreducible k-points): 11 s on 4 vCPUs (AMD EPYC).", "Together these used 3.7 vCPU-hours."]}}